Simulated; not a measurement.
{"material": "amorphous SiO₂/largely crystalline HfO₂ with an oxide layer of 50% Dy and 50% Hg", "family": "dipole layers between amorphous silica and largely crystalline hafnia", "design": {"dopant": "Hg", "codopant": "Dy", "share": 50}, "added_cations_1e14_per_cm2": {"Dy": 3.63, "Hg": 3.63}, "method": "Learned potentials made this structure. NEP89 quenched the two films, and PET-MAD relaxed them, and then, with every mass set to 25 u, melted the middle of the stack at 5000 K, held it at 3200 K for 4.5 ps, cooled it to 1400 K in 9 ps and then to 100 K, and relaxed it. r²SCAN in our DFT code at 500 eV (PAW, Γ point, dipole correction) then relaxed it for up to 12 steps, towards 0.12 eV/Å. Atoms tagged 0 stayed where the potentials put them, and those tagged 2 moved as one body. The undoped stacks' and crystalline oxides' values were calculated beforehand in our DFT code, with the same PAW files. A threshold shift is the vacuum step of a blank, which is the same stack with a layer of HfO₂, less this stack's. The learned potential is poor for open 4f shells, so it melted Y in place of Dy, and only the DFT relaxation tells the two apart. There Dy is trivalent, with its 4f electrons held in the core, so their levels are left out of the gap.", "check_against_measurements": "This method missed its check: for six elements, differences between mean shifts were 0.32 V off, where 0.25 was allowed and predicting no change gives 0.44. That supports a large change's direction, and not its size. The other quantities are unchecked. Measured with Dy alone, in other stacks: about −0.25 V from a 1 nm cap, of which an unknown share reached the interface (Van Elshocht et al., Journal of Vacuum Science and Technology B 27, 209, 2009). No measured shift was compared for Hg.", "limits": "There is no silicon channel, gate metal or fixed charge, and the layer was put at the interface by hand. The potentials have no explicit long-range electrostatics. PET-MAD's energies favour large dipoles more than r²SCAN's do, so it probably exaggerates differences between layers. The slab's free faces can set its gap. The melt's height is fixed by an assumed volume for each oxide, which the added thickness mostly repeats.", "note": "This is one small glass. Its step scatters from glass to glass by 0.6 to 1.2 V, depending on the layer, so only the mean of many is a prediction. A state's shares are as our DFT code divides it among the atoms, and another division would give other shares.", "caution": "Some of these results are doubtful; see the notes after them.", "zero_of_the_shifts": "The blank only adds HfO₂ to HfO₂, which should shift nothing, yet its vacuum step lies 0.26 ± 0.05 V from that of the stack with no layer, for an unknown cause. So the zero of these shifts is unsure by about that much, and those from the blank were mostly more negative than the measured ones.", "r2SCAN": {"vacuum_step_hafnia_less_silica_eV": -2.843, "slab_gap_eV": 1.454, "highest_filled_state_shares": {"O": 0.96, "Si": 0.03, "Hf": 0.0, "Hg": 0.0, "Dy": 0.01}, "lowest_empty_state_shares": {"O": 0.5, "Si": 0.02, "Hf": 0.05, "Hg": 0.43, "Dy": 0.01}, "threshold_shift_V": 1.892, "largest_force_left_eV_per_angstrom": 3.088, "dopants": {"Dy": {"effective_coordination_number": 5.23, "oxygen_bond_angstrom": 2.256, "share_of_its_oxygens_on_Si": 0.44, "share_of_its_oxygens_on_Hf": 0.5}, "Hg": {"effective_coordination_number": 2.32, "oxygen_bond_angstrom": 2.067, "share_of_its_oxygens_on_Si": 0.4, "share_of_its_oxygens_on_Hf": 0.7}}, "Si_O_Si_bridges": 42, "oxygens_on_one_Si": 12, "O_O_bonds": 0}, "structure_from_the_learned_potentials": {"cell_angstrom": [10.5, 10.5, 29.0], "elements": "O O O O Si O O Si O O O Si O O Si O O Si O O O O O O O O O O Si O Si O Si O O Si O Si O O O O Si O Si O O Si O O Si Si Si O O Si O O O O O Si Si O Si Si O Si Si Si O O O O O O O O O O Hf Hf Hf Hf Hf O Hf O O Hf Hf O O O O O O O O Hf O O O Hf Hf O Hf O O Hf Hf O Hf O O Hf O O O O O O Hf O O Hf Hf Hf O O Hf Hf Hf O Hf O O O O O O O O O Hg Dy O O Hg O Hg Dy O Dy O O O O O O Hg Dy", "tags": "010000101011000010001100101101100111011101101010101010001111111000110110212121212221211122121222221122121221111222212111122112112111222211111221111111111111111111", "positions_angstrom": [[1.927, 1.31, 7.562], [4.13, 0.146, 11.068], [3.949, 4.829, 5.79], [0.362, 1.265, 5.441], [1.901, 1.433, 5.929], [4.692, 8.739, 5.306], [6.482, 6.761, 12.007], [2.369, 4.428, 5.92], [1.137, 1.561, 12.196], [0.579, 6.617, 7.364], [10.494, 6.524, 11.987], [6.599, 6.56, 13.608], [9.398, 4.539, 7.141], [5.057, 4.369, 7.991], [8.849, 8.543, 5.986], [2.846, 0.21, 5.414], [0.855, 9.413, 11.987], [0.757, 1.27, 8.678], [10.086, 7.746, 5.265], [2.122, 8.178, 5.785], [9.223, 1.438, 11.127], [8.463, 5.174, 11.123], [7.41, 8.107, 5.353], [7.438, 3.297, 8.367], [5.318, 2.583, 10.016], [5.612, 6.641, 6.6], [3.9, 8.357, 12.432], [4.919, 8.387, 9.856], [5.364, 5.053, 6.56], [10.496, 3.837, 11.757], [7.649, 10.374, 16.545], [6.166, 9.104, 7.424], [8.04, 3.655, 6.89], [7.964, 7.195, 14.195], [0.061, 5.215, 9.485], [8.792, 8.401, 9.169], [9.86, 1.13, 7.873], [1.124, 0.182, 13.036], [4.399, 4.99, 18.099], [0.703, 2.493, 9.709], [2.357, 2.89, 5.367], [8.317, 9.886, 9.594], [7.227, 6.112, 10.724], [6.804, 4.389, 6.079], [0.082, 2.323, 11.22], [1.598, 4.3, 7.376], [2.479, 8.532, 10.231], [5.981, 8.136, 6.117], [6.712, 0.724, 11.175], [1.528, 5.65, 5.166], [5.364, 0.961, 10.32], [9.491, 1.085, 6.286], [6.037, 3.761, 9.141], [8.904, 10.156, 5.834], [3.611, 9.394, 7.612], [0.962, 7.053, 5.847], [5.227, 7.126, 14.393], [10.294, 8.191, 9.792], [7.768, 7.265, 9.717], [0.964, 10.478, 9.582], [6.197, 5.064, 10.072], [8.222, 0.116, 11.083], [3.863, 8.984, 11.0], [8.875, 8.168, 7.56], [4.966, 9.235, 8.503], [0.256, 5.11, 7.879], [4.297, 8.421, 19.542], [10.087, 5.281, 11.084], [3.306, 9.262, 6.013], [0.994, 9.093, 10.37], [5.336, 0.29, 8.87], [8.444, 2.309, 6.066], [2.622, 6.581, 23.772], [2.648, 2.62, 19.436], [2.617, 1.332, 23.775], [0.896, 8.509, 19.561], [6.119, 9.021, 23.831], [9.914, 4.512, 16.156], [4.366, 1.371, 21.821], [7.832, 5.189, 18.014], [9.62, 5.21, 22.301], [4.37, 2.624, 23.405], [0.871, 7.873, 23.403], [9.674, 3.934, 18.146], [7.868, 7.874, 23.402], [2.604, 9.282, 16.48], [2.636, 9.191, 18.498], [9.794, 7.168, 18.197], [7.869, 1.374, 21.82], [0.87, 2.623, 23.404], [0.929, 1.499, 19.54], [2.62, 9.022, 23.834], [0.979, 4.927, 18.27], [0.871, 4.095, 22.015], [0.866, 1.372, 21.819], [2.62, 3.773, 23.832], [9.618, 6.578, 23.773], [7.867, 6.623, 21.818], [6.051, 7.147, 18.331], [6.018, 9.262, 18.677], [6.118, 6.58, 23.773], [9.62, 3.769, 23.826], [9.593, 5.444, 20.127], [2.622, 10.46, 22.306], [9.694, 9.203, 18.553], [6.119, 1.331, 23.775], [6.119, 5.21, 22.302], [0.7, 2.486, 17.634], [9.724, 2.656, 19.806], [7.934, 6.528, 19.485], [4.364, 1.461, 19.628], [7.869, 9.347, 22.015], [6.12, 10.46, 22.305], [9.62, 9.018, 23.826], [6.12, 3.772, 23.83], [7.916, 1.55, 19.708], [4.367, 6.621, 21.816], [2.551, 4.82, 15.995], [7.913, 8.516, 19.411], [2.521, 7.106, 18.244], [6.151, 5.43, 20.143], [4.369, 4.094, 22.016], [4.369, 7.872, 23.403], [6.147, 2.67, 20.06], [4.399, 0.01, 18.206], [7.87, 2.624, 23.404], [2.776, 3.539, 17.444], [6.174, 3.966, 18.553], [4.37, 9.345, 22.016], [2.611, 5.53, 20.283], [0.914, 6.496, 19.606], [4.239, 6.425, 19.516], [9.621, 10.46, 22.303], [0.873, 9.346, 22.016], [2.62, 5.209, 22.303], [7.869, 4.096, 22.014], [6.12, 0.139, 20.225], [6.502, 9.212, 16.662], [2.623, 0.177, 20.156], [7.069, 1.04, 15.595], [1.102, 7.539, 14.642], [9.62, 1.328, 23.776], [0.868, 6.621, 21.818], [0.903, 10.49, 18.122], [5.728, 6.914, 16.34], [1.26, 0.524, 15.963], [7.855, 2.792, 18.082], [7.596, 0.255, 18.182], [4.996, 1.396, 15.791], [9.194, 9.813, 16.57], [4.715, 3.162, 13.476], [0.998, 6.149, 16.309], [10.479, 0.036, 14.16], [3.083, 8.387, 14.378], [9.583, 0.135, 20.105], [4.772, 2.617, 17.91], [6.612, 4.939, 14.002], [2.461, 10.46, 13.924], [8.552, 9.522, 12.178], [2.974, 1.933, 16.163], [8.318, 4.633, 14.998], [9.784, 8.155, 13.323]]}, "structure_after_r2SCAN": {"cell_angstrom": [10.5, 10.5, 29.0], "elements": "O O O O Si O O Si O O O Si O O Si O O Si O O O O O O O O O O Si O Si O Si O O Si O Si O O O O Si O Si O O Si O O Si Si Si O O Si O O O O O Si Si O Si Si O Si Si Si O O O O O O O O O O Hf Hf Hf Hf Hf O Hf O O Hf Hf O O O O O O O O Hf O O O Hf Hf O Hf O O Hf Hf O Hf O O Hf O O O O O O Hf O O Hf Hf Hf O O Hf Hf Hf O Hf O O O O O O O O O Hg Dy O O Hg O Hg Dy O Dy O O O O O O Hg Dy", "tags": "010000101011000010001100101101100111011101101010101010001111111000110110212121212221211122121222221122121221111222212111122112112111222211111221111111111111111111", "positions_angstrom": [[1.927, 1.31, 7.562], [4.232, 0.052, 11.159], [3.949, 4.829, 5.79], [0.362, 1.265, 5.441], [1.901, 1.433, 5.929], [4.692, 8.739, 5.306], [6.61, 6.56, 11.999], [2.369, 4.428, 5.92], [1.292, 1.5, 12.206], [0.579, 6.617, 7.364], [10.485, 6.419, 12.005], [6.816, 6.299, 13.544], [9.398, 4.539, 7.141], [5.057, 4.369, 7.991], [8.849, 8.543, 5.986], [2.846, 0.21, 5.414], [0.929, 9.351, 11.963], [0.757, 1.27, 8.678], [10.086, 7.746, 5.265], [2.122, 8.178, 5.785], [9.321, 1.298, 11.315], [8.503, 4.998, 11.096], [7.41, 8.107, 5.353], [7.438, 3.297, 8.367], [5.433, 2.539, 10.117], [5.612, 6.641, 6.6], [4.233, 8.137, 12.342], [4.997, 8.324, 9.811], [5.364, 5.053, 6.56], [10.551, 3.752, 11.825], [8.243, 10.024, 16.38], [6.166, 9.104, 7.424], [8.04, 3.655, 6.89], [8.274, 6.687, 14.105], [0.11, 5.172, 9.505], [8.894, 8.345, 9.161], [9.86, 1.13, 7.873], [1.32, 0.089, 12.993], [5.129, 4.636, 17.872], [0.688, 2.448, 9.762], [2.357, 2.89, 5.367], [8.405, 9.794, 9.713], [7.317, 5.988, 10.636], [6.804, 4.389, 6.079], [0.16, 2.226, 11.281], [1.598, 4.3, 7.376], [2.576, 8.486, 10.289], [5.981, 8.136, 6.117], [6.775, 0.619, 11.295], [1.528, 5.65, 5.166], [5.444, 0.908, 10.399], [9.491, 1.085, 6.286], [6.031, 3.712, 9.122], [8.904, 10.156, 5.834], [3.611, 9.394, 7.612], [0.962, 7.053, 5.847], [5.478, 6.75, 14.398], [10.413, 8.147, 9.762], [7.922, 7.183, 9.751], [1.036, 10.466, 9.569], [6.2, 5.028, 10.05], [8.292, -0.002, 11.206], [4.005, 8.898, 10.991], [8.875, 8.168, 7.56], [4.966, 9.235, 8.503], [0.256, 5.11, 7.879], [4.941, 8.03, 19.322], [10.122, 5.162, 11.068], [3.306, 9.262, 6.013], [1.092, 9.079, 10.327], [5.381, 0.266, 8.946], [8.444, 2.309, 6.066], [3.308, 6.122, 23.57], [3.315, 2.225, 19.276], [3.304, 0.872, 23.573], [1.606, 8.085, 19.427], [6.806, 8.562, 23.628], [10.492, 4.177, 15.955], [5.053, 0.912, 21.618], [8.535, 4.839, 17.9], [10.307, 4.75, 22.098], [5.057, 2.165, 23.202], [1.558, 7.414, 23.2], [10.316, 3.58, 18.023], [8.555, 7.415, 23.2], [3.159, 9.032, 16.286], [3.278, 8.802, 18.29], [10.88, 6.83, 17.646], [8.556, 0.914, 21.618], [1.557, 2.164, 23.201], [1.582, 1.07, 19.41], [3.307, 8.562, 23.632], [1.737, 4.461, 17.995], [1.558, 3.636, 21.812], [1.552, 0.913, 21.616], [3.307, 3.313, 23.63], [10.305, 6.119, 23.57], [8.554, 6.164, 21.615], [6.742, 6.767, 18.252], [6.693, 8.886, 18.518], [6.805, 6.121, 23.57], [10.307, 3.31, 23.623], [10.299, 5.083, 19.793], [3.309, 10.0, 22.103], [10.44, 8.724, 18.295], [6.806, 0.872, 23.573], [6.806, 4.751, 22.099], [1.415, 2.082, 17.423], [10.418, 2.289, 19.618], [8.487, 6.086, 19.458], [5.042, 1.043, 19.469], [8.556, 8.887, 21.812], [6.806, 10.001, 22.102], [10.307, 8.559, 23.624], [6.807, 3.312, 23.627], [8.633, 1.129, 19.547], [5.054, 6.162, 21.613], [3.306, 4.422, 15.776], [8.708, 8.022, 19.143], [3.219, 6.719, 17.984], [6.789, 4.971, 19.957], [5.056, 3.635, 21.813], [5.056, 7.413, 23.2], [6.837, 2.244, 19.865], [5.122, -0.362, 17.957], [8.557, 2.165, 23.201], [3.376, 3.136, 17.36], [6.864, 3.515, 18.373], [5.056, 8.885, 21.814], [3.295, 5.107, 20.043], [1.644, 6.09, 19.361], [4.914, 6.037, 19.371], [10.308, 10.0, 22.1], [1.56, 8.887, 21.814], [3.307, 4.75, 22.1], [8.556, 3.637, 21.811], [6.792, -0.302, 20.024], [7.139, 8.832, 16.492], [3.312, -0.247, 19.917], [7.589, 0.696, 15.455], [1.5, 7.297, 14.506], [10.307, 0.868, 23.573], [1.556, 6.161, 21.616], [1.521, 10.075, 17.949], [6.236, 6.68, 16.318], [1.711, 0.325, 15.886], [8.553, 2.413, 17.905], [8.195, -0.114, 17.997], [5.544, 0.879, 15.762], [9.763, 9.397, 16.357], [4.891, 4.164, 14.746], [1.574, 5.836, 16.106], [10.778, -0.085, 14.209], [3.422, 8.257, 14.262], [10.27, -0.273, 19.87], [5.41, 2.241, 17.755], [6.856, 4.555, 13.979], [2.718, 10.311, 13.774], [8.649, 9.403, 12.314], [3.617, 1.542, 16.06], [8.729, 4.329, 15.024], [10.026, 8.065, 13.373]]}, "notes_on_the_results": {"known_limit": "Where our DFT code holds a lanthanide's 4f shell in the core, it uses pslibrary's PAW files with an added f projector. That projector was set by agreement with VASP, so a repeat in VASP isn't wholly independent. "}, "run_times": ["melt and quench of 2 cells with the learned potential PET-MAD, 64 runs (162 atoms): 2,277 to 5,205 s each on 4 vCPUs (AMD EPYC, Intel Xeon).", "r²SCAN relaxation in our DFT code, 122 runs (162 atoms): 187 to 1,549 s each on 16 vCPUs (AMD EPYC, Intel Xeon).", "HSE06 single point in our DFT code, 3 runs (162 atoms): 560 to 1,473 s each on 16 vCPUs (AMD EPYC, Intel Xeon)."]}